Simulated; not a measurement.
{"formula": "NiSnF6", "space_group": "R-3", "property": "surface energy and band edges", "of": {"face": "(1 0 -1 1)", "termination": "half a plane of Ni, with F at 0.50 Å beneath it as cut"}, "method": {"name": "r²SCAN+U (U = 2.4 eV on Ni) on a slab, with HSE06 for the band edges that are marked so", "program": "dft", "known_error": "Magnets with a gap are untested, and on ten faces of other crystals ionisation energies were on average 0.8 eV too low in r²SCAN and 0.4 eV off in HSE06, and up to 1.7 and 1.1 too low. No slab in those tests had a U."}, "notes": ["The slab was started in the crystal's magnetic order, and no other was tried at the face.", "The band edges are the crystal's own, and leave out the face's states in the gap.", "The moments are sizes, for each element's outermost atoms, however deep those lie. Each is within a sphere whose radius is about 0.4 of its atom's shortest bond, so a change in that bond at the face changes the value by that alone.", "The cut leaves half of one plane on each side, and a face that ends in a whole plane can have very different values.", "The cut breaks 12.2 Ni–F (2.00 Å) bonds per nm², for the two new faces together.", "With a U, the d or f electrons at a face may have several states, and no other was sought.", "The slab is bare and stoichiometric. A learned potential (PET-OMat) chose its cut and starting positions, from which r²SCAN+U relaxed it, with its middle held. A reconstruction may have been missed.", "The values leave out spin–orbit coupling.", "The remaining notes are on the crystal's structure and ground state.", "In our tests on five chlorides and bromides, the gap in r²SCAN with a U was up to 1.5 eV too narrow. We have tested no fluoride, whose gap may be several eV too narrow.", "r²SCAN+U can choose the wrong magnetic order, or give one to a crystal that really has none."], "caution": "Some of these results are doubtful; see the notes after them.", "structure": {"cell": {"a": 5.087, "c": 13.856}, "sites": [["Ni", "3a", 0, 0, 0], ["Sn", "3b", 0, 0, 0.5], ["F", "18f", 0.0021, 0.3675, 0.2492]], "relaxed_in": "r²SCAN+U (U = 2.4 eV on Ni)", "starting_structure": "a calculated one from the Materials Project", "slab": {"atoms": 160, "thickness_A": 21.0, "surface_cell": {"a": 9.69, "b": 10.17, "gamma": 90.0}}}, "values": {"surface_energy_J_per_m2": 0.81, "ionisation_energy_eV": 9.44, "electron_affinity_eV": 4.95, "ionisation_energy_hse06_eV": 10.04, "electron_affinity_hse06_eV": 4.63, "gap_at_face_eV": 4.32, "filled_surface_states_above_valence_top_eV": 0.17, "tensile_surface_stress_averaged_over_directions_N_per_m": -0.2, "outer_atoms_move_out_from_slab_middle_A": {"Ni": {"least": -1.84, "greatest": -0.6}}, "moment_within_spheres_of_topmost_atoms_μB": {"Ni": 1.71}, "their_moment_within_spheres_in_the_crystal_μB": {"Ni": 1.77}}, "ground_state": {"method": "r²SCAN+U", "program": "dft", "energy_above_hull_meV_per_atom": 0, "magnetic_order": "antiferromagnetic"}, "notes_on_the_results": {"notes": ["Relaxing forms new Ni–F bonds of 1.99 Å in place of severed ones.", "It moves Ni atoms by up to 2.0 Å, so the values are of a face that has rearranged, and may no longer end as it was cut."]}, "run_times": {"this_property": ["The learned potential PET-OMat, first guess at the structure, which DFT may not use (16 atoms): 6 s on 4 vCPUs (AMD EPYC).", "The learned potential PET-OMat, screening and relaxations of candidate slabs, 4 runs: from 72 s (at most 96 atoms, 1 face) to 7.4 min (at most 96 atoms, 11 faces) on 16 vCPUs (AMD EPYC), summing to 15 min.", "r²SCAN+U relaxation in a fixed cell, 6 runs (spin-polarised, cell with vacuum): from 50 s (48 atoms, 8 k-points, 5 steps) to 4.1 min (160 atoms, 4 k-points, 5 steps) on 16 vCPUs, summing to 16 min.", "r²SCAN+U single point, 11 runs (spin-polarised): from 13 s (32 atoms, 36 k-points) to 4.8 min (160 atoms, 6 k-points, cell with vacuum) on 16 vCPUs (AMD EPYC), summing to 14 min.", "r²SCAN+U single point (16 atoms, 56 k-points, spin-polarised): 19 s on 4 vCPUs (AMD EPYC).", "r²SCAN+U single point with band energies, 3 runs (spin-polarised, cell with vacuum): from 2.3 min (80 atoms, 8 k-points, bands at 22 k-points) to 11 min (160 atoms, 6 k-points, bands at 14 k-points) on 16 vCPUs (AMD EPYC), summing to 17 min.", "r²SCAN+U single point with band energies (16 atoms, 32 k-points, bands at 1 k-point, spin-polarised): 11 s on 4 vCPUs (AMD EPYC).", "HSE06 single point (16 atoms, 32 k-points, spin-polarised): 19 s on 16 vCPUs (AMD EPYC).", "HSE06 single point, 2 runs (spin-polarised, cell with vacuum): 51 min (48 atoms, 6 k-points) and 63 min (64 atoms, 3 k-points) on 16 vCPUs (AMD EPYC).", "HSE06 single point (96 atoms, 4 k-points, spin-polarised, cell with vacuum): 4.4 h on 32 vCPUs (Intel Xeon).", "Together these used 188 vCPU-hours.", "These runs were for 3 cuts of its faces together."]}}